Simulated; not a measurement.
{"formula": "Tl2PbVCl6", "space_group": "P-1", "property": "effective masses", "method": {"name": "r²SCAN+U+rVV10 without spin–orbit coupling or phonons, as the bare bands' conductivity masses, averaged over each edge's carriers at 300 K", "program": "The DFT code and BoltzTraP2 26.3.1"}, "notes": ["A carrier's mass is the harmonic mean over directions.", "The distance to the next band is the least at one k-point, among the states within 0.1 eV of the edge.", "Spin–orbit coupling on its heavy atoms can change the masses markedly.", "The moments are held in their order, which a real crystal may have lost at 300 K. Another order, even of nearly the same energy, can halve or double a heavy mass.", "Values are capped at 50 mₑ. A heavier mass is only rough, and the interpolation's noise can make it far too light.", "These masses can depend strongly on the U, and with the same U two codes differed by a quarter in one of our tests. Real carriers in such a crystal may hop as small polarons, which are left out.", "The remaining notes are on the crystal's structure and ground state.", "In our tests on five chlorides and bromides, the gap in r²SCAN with a U was up to 1.5 eV too narrow.", "With spin–orbit coupling a gap in r²SCAN+U+rVV10 is usually too narrow, so it needn't be nearer the real one than the gap without.", "r²SCAN+U+rVV10 can choose the wrong magnetic order, or give one to a crystal that really has none."], "caution": "Some of these results are doubtful; see the notes after them.", "values": {"electron_mass_mₑ": 1.1, "electron_masses_by_direction_mₑ": {"at 6° from [111]": 0.86, "at 19° from the normal to the ac plane": 0.96, "at 8° from [10−1]": 2.3}, "electron_density_of_states_mass_mₑ": 1.9, "effective_density_of_conduction_states_at_300_K_per_cm3": 6.4e+19, "distance_to_the_next_conduction_band_of_its_spin_eV": 0.0, "hole_mass_mₑ": 11, "hole_masses_by_direction_mₑ": {"at 8° from b": 4.5, "at 14° from the normal to the bc plane": 21, "at 9° from the normal to the ab plane": "over 50"}, "hole_density_of_states_mass_mₑ": 11, "effective_density_of_valence_states_at_300_K_per_cm3": 9.2e+20, "distance_to_the_next_valence_band_of_its_spin_eV": 0.0}, "structure": {"cell": {"a": 7.148, "b": 7.296, "c": 7.256, "alpha": 62.47, "beta": 60.59, "gamma": 62.64}, "sites": [["Tl", "2i", 0.2425, 0.2709, 0.2571], ["Pb", "1a", 0, 0, 0], ["V", "1h", 0.5, 0.5, 0.5], ["Cl", "2i", 0.2153, 0.6938, 0.3154], ["Cl", "2i", 0.2198, 0.6579, 0.8076], ["Cl", "2i", 0.3601, 0.1794, 0.6971]], "relaxed_in": "r²SCAN+U+rVV10 (U = 1 eV on V)", "starting_structure": "a calculated one from the Alexandria database"}, "ground_state": {"method": "r²SCAN+U+rVV10", "program": "dft", "energy_above_hull_meV_per_atom": 46, "magnetic_order": "antiferromagnetic", "kind_of_order_is_decided_in_this_method": false}, "notes_on_the_results": {"notes": ["Holes: 4.46 mₑ at 8° from b, 20.8 at 14° from the normal to the bc plane and 91 at 9° from the normal to the ab plane, with a harmonic mean of 10.6. Their density-of-states mass, with all bands and valleys, is 11.1 mₑ. At the edge's own wavevector, the next band of its spin lies 0.03 eV lower. Among the states within 0.1 eV of the edge, that vertical distance falls to zero.", "The magnetic cell is twice as large as the crystal's primitive cell. That folds the bands, so the next band can be the same one, brought from another wavevector.", "The remaining notes are on the crystal's structure and ground state.", "The magnetic order is undecided, since the lowest states are too close to rank with confidence. The spins lie 7.1 Å or more apart and hardly couple, so they would be paramagnetic at all but the lowest temperatures.", "The gap depends on the order: in r²SCAN+U+rVV10 and on the same k-points, another state, with a net moment of 3.0 μB per formula unit, has a gap that is 0.16 eV narrower."], "on_the_method": {"known_error": "We have no test on magnets or on bands as narrow as its holes', whose masses depend strongly on the functional and the U, and whose real carriers often hop as small polarons."}}, "run_times": {"this_property": ["r²SCAN+U+rVV10 single point with band energies, 6 runs (20 atoms, 72 k-points, spin-polarised): from 60 s (bands at 61 k-points) to 3.1 min (bands at 320 k-points) on 16 vCPUs (Intel Xeon), summing to 13 min.", "BoltzTraP2, band interpolation and Boltzmann transport (20 atoms, 14 bands, 645 irreducible k-points): 26 s on 4 vCPUs (AMD EPYC).", "Together these used 3.6 vCPU-hours."]}}